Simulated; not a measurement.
{"formula": "TaO2", "space_group": "P4_2/mnm", "property": "band gap", "method": {"name": "HSE06, without phonons or spin–orbit coupling, but for the values that name the coupling", "program": "dft", "known_error": "In our tests HSE06 closed several narrow gaps, of up to 0.3 eV, and an optical one of 0.75 eV. A zero can also be false where the real crystal has a lower symmetry."}, "notes": ["The calculation keeps the crystal's symmetry, so it could miss a gap that needs orbitals or charges to order, or atoms to pair.", "The remaining notes are on the crystal's structure and ground state.", "A real form can lie above another if it is made at high pressure or temperature. DFT can also misrank two forms, as r²SCAN puts rutile above anatase, and hcp Co above bcc."], "structure": {"cell": {"a": 4.963, "c": 2.852}, "sites": [["Ta", "2a", 0, 0, 0], ["O", "4f", 0.2849, 0.2849, 0]], "relaxed_in": "r²SCAN", "starting_structure": "a calculated one from the Materials Project"}, "values": {"band_gap_eV": 0.0, "band_gap_with_spin_orbit_eV": 0.0}, "measured": ["Measured on TaO2 (P42/mnm): band gap 0.3 eV (film, spectroscopic ellipsometry)."], "ground_state": {"method": "r²SCAN", "program": "dft", "energy_above_hull_meV_per_atom": 84, "band_gap_eV": 0.0, "band_gap_with_spin_orbit_eV": 0.0, "magnetic_order": "none"}, "notes_on_the_results": {"notes": ["When HSE06 is made self-consistent with spin–orbit coupling, there is still no gap.", "The remaining notes are on the crystal's structure and ground state.", "Another structure of this formula, in space group I4_1/a, lies 44 meV per atom below the crystal."]}, "run_times": {"this_property": ["HSE06 single point with band energies (6 atoms, 250 k-points, bands at 6 k-points): 35 s on 16 vCPUs (Intel Xeon).", "HSE06 single point (6 atoms, 250 k-points): 10 s on 16 vCPUs (AMD EPYC).", "r²SCAN+SOC single point with band energies (6 atoms, 384 k-points, with a search for the band edges): 12 s on 16 vCPUs (AMD EPYC).", "HSE06+SOC single point with band energies (6 atoms, 250 k-points, bands at 3 k-points): 2.9 min on 16 vCPUs (AMD EPYC).", "Together these used 62 vCPU-minutes."]}}